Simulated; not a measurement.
{"formula": "CaGe2O5", "space_group": "P-1", "property": "point defect", "of": {"defect": "Ge on Ca's site"}, "method": {"name": "HSE06 supercell at one k-point, with the atoms held where r²SCAN left them after a search in PBEsol, and corrected for its size", "program": "VASP 6.6.1, with our DFT code for the band gap and the permittivities, and pydefect 0.10.1 for the correction", "known_error": "This sort of defect wasn't checked systematically, but donors' levels deeper than 0.1 eV were 0.3 eV from measured ones on average, and anion vacancies' 0.5 eV."}, "notes": ["Charges from +2 to 0 were calculated, in a supercell of 80 atoms whose images lie 9.9 Å apart. There, at one mean-value k-point, away from Γ, VASP relaxed nine defect structures with PBEsol, and then, with r²SCAN, the best at each charge that the defect held. A relaxation stops, often at its first step in the second functional, once it is predicted to gain under 4 meV more in the first or 8 meV in the second, and that gain is counted. One that runs out of steps may have up to 50 meV left. The size correction (after Kumagai and Oba) uses a static permittivity of 10.7 to 12.1 by axis.", "The remaining notes are on the crystal's structure and ground state.", "The gap in r²SCAN is typically 20 to 30% too narrow, by our tests."], "caution": "Some of these results are doubtful; see the notes after them.", "values": {"host_band_gap_eV": 4.62, "stable_charges": [2, 0], "further_charges_may_be_stable": true, "transition_levels": [{"charges": "+2/0", "above_valence_band_eV": 1.94, "below_conduction_band_eV": 2.68}]}, "structure": {"cell": {"a": 5.424, "b": 5.536, "c": 6.882, "alpha": 105.19, "beta": 101.96, "gamma": 106.73}, "sites": [["Ca", "2i", 0.3387, 0.6807, 0.2308], ["Ge", "1a", 0, 0, 0], ["Ge", "1b", 0, 0, 0.5], ["Ge", "2i", 0.3113, 0.6807, 0.7421], ["O", "2i", 0.068, 0.9299, 0.2459], ["O", "2i", 0.0787, 0.6851, 0.8849], ["O", "2i", 0.2597, 0.3571, 0.5812], ["O", "2i", 0.3, 0.8867, 0.589], ["O", "2i", 0.3777, 0.2346, 0.0656]], "relaxed_in": "r²SCAN", "starting_structure": "a measured one from the Crystallography Open Database"}, "ground_state": {"method": "r²SCAN", "program": "our DFT code", "energy_above_hull_meV_per_atom": 0, "magnetic_order": "none"}, "notes_on_the_results": {"notes": ["VASP then ran HSE06 on three of the defect's structures and on the perfect cell, with the atoms held. Those are the states that were stable in r²SCAN or might become so, and the hybrid hasn't tested any other charge. The valence-band top is the perfect cell's highest level, moved by r²SCAN's step from its k-point to the true top, and the gap of 4.6 eV is HSE06's by our DFT code.", "As the Fermi level rises through the gap, the defect's charge goes from +2 to 0. (+2/0) lies 1.94 eV above the valence-band top and 2.68 eV below the conduction-band bottom. It takes more than one electron at once (negative U), and there the charge +1 lies 0.24 eV higher. No negative state was found to be stable in the gap.", "Counting from the valence-band top, the study from r²SCAN's energies, in the same gap, has (+2/0) at 1.95 eV.", "At a charge of +2, it has 5 O at 1.86 to 2.03 Å, where Ca had 7 O at 2.29 to 2.52 Å, and lies 0.6 Å off the site. At a charge of 0, it has 5 O at 1.97 to 2.62 Å, where Ca had 7 O at 2.29 to 2.52 Å, and lies 0.3 Å off the site.", "No run was made at a negative charge, since the search stops where PBEsol shows no level of the defect's own for more electrons, so such a state isn't ruled out.", "Places off the site weren't searched at a charge of +2, and so small an ion may lie lower at one. Only the nearest neighbours are listed, so longer bonds may be left out.", "HSE06 often makes so wide a gap too narrow, by a few tenths of an eV or, in the widest, by over 2 eV, so levels may lie further from one edge or both than is given, and one just inside the true gap may be missed.", "Another form of this crystal is 2 meV per atom lower, so this one may be unstable to a distortion that this supercell can't hold."]}, "run_times": {"this_property": ["Our DFT code, r²SCAN single point (16 atoms, 60 k-points): 7 s on 4 vCPUs (AMD EPYC).", "Our DFT code, HSE06 single point with band energies (16 atoms, 36 k-points, bands at 1 k-point): 27 s on 16 vCPUs (AMD EPYC).", "Our DFT code, r²SCAN single point with band energies (16 atoms, 120 k-points, bands at 4 k-points): 8 s on 16 vCPUs (AMD EPYC).", "Our DFT code, r²SCAN DFPT Γ-point phonons, permittivity and Born charges with their ground state (16 atoms, 60 k-points, 60-point k-mesh for the density and further k-points of its own for the field's response): 38 s on 16 vCPUs (AMD EPYC).", "pydefect, finite-size charge corrections, 8 runs: 2 to 4 s each on 4 vCPUs (AMD EPYC), summing to 23 s.", "Its runs, timed or not, include those on the perfect crystal, and the semilocal search for the defect's structures."]}}